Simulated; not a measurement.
{"formula": "MgZn3(CO3)4", "space_group": "R-3", "property": "lattice thermal conductivity", "of": {"temperature_K": 600}, "method": {"name": "the phonons' Boltzmann equation with three-phonon, four-phonon and isotope scattering, and wave-like tunnelling between branches, on forces from r²SCAN", "program": "The DFT code, phono3py 4.13 and FourPhonon 1.3, with our own scripts for the force constants", "known_error": "In our test of r²SCAN near 300 K on 7 crystals with such strongly damped phonons, it was typically a factor of 1.4 from the measured value, and mostly too low."}, "notes": ["Mg and Zn are ordered here on sites with like surroundings, over which a real sample may mix them at random. The conductivity is the ordered model's. Scattering by disorder is left out, so the disordered alloy's may be several times lower, above all where it mixes unlike masses.", "The conductivity is a mean over directions, for the perfect lattice as it is at 0 K, whether or not that survives to this temperature.", "The force constants were fitted to the forces in 70 randomly displaced supercells, with Born charges found by perturbation theory with r²SCAN.", "The strongest bonds set the cubic forces' share, which says little of a loosely held atom.", "The carriers' medians are weighted by the heat that each mode carries, and that of the free path needn't be the product of the other two. These medians follow whichever modes still carry the heat, so more scattering can raise them.", "Branches are counted from the lowest at each wavevector.", "The phonons' mesh has 441 wavevectors, and a listed mode's share of the heat is that of all its equivalent wavevectors together. The modes nearest Γ also stand for the longer waves that the mesh misses, so their shares, and those of the lowest frequencies, depend on the mesh. The four-phonon rates are sampled at random, so the lifetime and share of a mode that is scattered mostly that way can be far off.", "Tunnelling between branches is in the conductivity, and is left out of the shares of the heat and of the medians.", "An element's sites are numbered in the order in which the structure lists them.", "Wavevectors q are in the reciprocal axes of the conventional cell.", "The remaining notes are on the crystal's structure and ground state.", "The gap in r²SCAN is typically 20 to 30% too narrow, by our tests."], "caution": "Some of these results are doubtful; see the notes after them.", "values": {"conductivity_W_per_m_K": 2.7, "conductivity_by_axis_W_per_m_K": {"a": 2.8, "b": 2.8, "c": 2.7}, "isotopically_pure_conductivity_W_per_m_K": 2.8, "conductivity_in_100_nm_grains_W_per_m_K": 2.5, "conductivity_by_axis_within_one_100_nm_grain_W_per_m_K": {"a": 2.6, "b": 2.6, "c": 2.2}, "frequency_below_which_heat_is_carried_in_100_nm_grains_cm-1": {"50%": 93, "90%": 305}, "percent_of_heat_by_the_lowest_three_branches_in_100_nm_grains": 57, "lattice_thermal_diffusivity_mm2_per_s": 0.75, "isochoric_heat_capacity_MJ_per_m3_K": 3.66, "heat_carriers": {"median_free_path_nm": 7.9, "median_speed_km_per_s": 3.4, "median_lifetime_ps": 2.0, "percent_of_heat_capacity_that_carries_half_the_heat": 0.82}, "frequency_below_which_heat_is_carried_cm-1": {"50%": 91, "90%": 282}, "percent_of_heat_by_frequency_cm-1": {"0 to 200": 81, "200 to 400": 13, "400 to 600": 0, "600 to 800": 1, "800 to 1000": 0, "1000 to 1200": 0, "1200 to 1400": 0, "1400 to 1600": 5}, "percent_of_heat_by_branch": {"1": 19, "2": 19, "3": 24, "4": 6, "5": 5, "6": 2, "7 to 60": 24}, "modes_that_carry_the_most_heat": [{"branch": 3, "at": "q = (0, 0, 1/3)", "equivalent_wavevectors": 2, "frequency_cm-1": 23, "speed_km_per_s": 6.3, "lifetime_ps": 79, "percent_of_heat": 7.8}, {"branch": 3, "at": "q = (1/7, 0, 1/3)", "equivalent_wavevectors": 6, "frequency_cm-1": 91, "speed_km_per_s": 6.5, "lifetime_ps": 2.5, "percent_of_heat": 3.2}, {"branch": 3, "at": "q = (1/7, 0, 0)", "equivalent_wavevectors": 6, "frequency_cm-1": 91, "speed_km_per_s": 6.7, "lifetime_ps": 2.1, "percent_of_heat": 3.2}, {"branch": 2, "at": "q = (0, 1/7, 1/3)", "equivalent_wavevectors": 6, "frequency_cm-1": 50, "speed_km_per_s": 4.0, "lifetime_ps": 5.7, "percent_of_heat": 2.7}, {"branch": 3, "at": "q = (0, 0, 2/3)", "equivalent_wavevectors": 2, "frequency_cm-1": 46, "speed_km_per_s": 6.1, "lifetime_ps": 21, "percent_of_heat": 2.6}, {"branch": 2, "at": "q = (1/7, 0, 0)", "equivalent_wavevectors": 6, "frequency_cm-1": 51, "speed_km_per_s": 4.2, "lifetime_ps": 4.2, "percent_of_heat": 2.4}, {"branch": 2, "at": "q = (0, 1/7, 2/3)", "equivalent_wavevectors": 6, "frequency_cm-1": 52, "speed_km_per_s": 3.7, "lifetime_ps": 6.5, "percent_of_heat": 2.1}, {"branch": 1, "at": "q = (0, 1/7, 2/3)", "equivalent_wavevectors": 6, "frequency_cm-1": 50, "speed_km_per_s": 3.5, "lifetime_ps": 6.0, "percent_of_heat": 1.8}], "heat_capacity_weighted_anharmonic_linewidth_percent_of_frequency": 4.2, "cubic_forces_at_classical_thermal_displacements_percent_of_harmonic": 17, "four_phonon_percent_of_heat_carrying_phonons_scattering": 16, "tunnelling_percent_of_conductivity": 27}, "structure": {"cell": {"a": 4.647, "c": 29.899}, "sites": [["Mg", "3a", 0, 0, 0], ["Zn", "3b", 0, 0, 0.5], ["Zn", "6c", 0, 0, 0.2502], ["C", "6c", 0, 0, 0.125], ["C", "6c", 0, 0, 0.375], ["O", "18f", 0.0003, 0.2767, 0.875], ["O", "18f", 0.0041, 0.7256, 0.6251]], "relaxed_in": "r²SCAN", "starting_structure": "a guess, made by putting other elements into another crystal's structure, and relaxing or resizing it with learned potentials"}, "ground_state": {"method": "r²SCAN", "program": "dft", "energy_above_hull_meV_per_atom": 0, "magnetic_order": "none"}, "notes_on_the_results": {"notes": ["The conductivity would be 21% higher without four-phonon scattering, and 1% higher in the relaxation-time approximation.", "The grains' walls are taken to scatter every phonon. The conductivity in grains includes 0.73 W/(m K) of tunnelling, which was calculated again with the walls' scattering added to the modes' widths. The values by axis within one grain include tunnelling.", "Tunnelling isn't calculated again for the mean values without four-phonon scattering and with one isotope of each element, but is held at 0.73 W/(m K).", "By the fitted force constants, the lowest optical mode at Γ is 107 cm⁻¹, moving the atoms mostly perpendicular to c, with 63% of its kinetic energy on Zn (63% on Zn2) and 29% on O (17% on O1 and 12% on O2); and the lowest mode of the waves that double the cell, at q = (0, 0, 3/2), is 56 cm⁻¹, moving the atoms mostly perpendicular to c, with 55% of its kinetic energy on Zn (29% on Zn1 and 27% on Zn2) and 36% on O (32% on O1). A mode can be low because its atoms are heavy, so these shares needn't show which atom is held most loosely.", "At 600 K its phonons are strongly damped. Heat then also shifts their frequencies, which is left out, and can change the value by a third or more.", "A separate calculation of its harmonic spectrum, by frozen waves, found no imaginary mode at its own wavevectors."]}, "run_times": {"this_property": ["Drawing of randomly displaced supercells: 3 s on 4 vCPUs (AMD EPYC).", "r²SCAN single point, 56 runs: from 6 s (80 atoms, 6 k-points) to 18 s (100 atoms, 6 k-points) on 16 vCPUs, summing to 9.3 min.", "r²SCAN single point, 18 runs: from 11 s (60 atoms, 6 k-points) to 26 s (60 atoms, 2×2×2 k-mesh) on 4 vCPUs (AMD EPYC), summing to 5.0 min.", "r²SCAN DFPT permittivity and Born charges with their ground state (20 atoms, 50 k-points, further k-points of its own for the field's response): 11 s on 16 vCPUs (AMD EPYC).", "phono3py and FourPhonon, phonon Boltzmann transport with three-phonon scattering and randomly sampled four-phonon processes, after a fit of force constants to given forces (20 atoms, 441 three-phonon q-points): 10 min on 16 vCPUs (AMD EPYC).", "Together these used 5.6 vCPU-hours."]}}